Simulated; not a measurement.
{"formula": "Cs4AuSe", "space_group": "I4_1/amd", "property": "plasma frequency and Fermi velocity", "method": {"name": "r²SCAN", "program": "The DFT code and BoltzTraP2 26.3.1", "known_error": "In our tests on 28 metals, its plasma frequencies missed the measured ones by 13% in the median and were mostly too high, most of all in the magnets Fe and FeSn, at 1.7 and 2.6 times the measured."}, "notes": ["BoltzTraP2 interpolated the bands from 625 irreducible k-points. The sums over the Fermi surface are at 300 K, without spin–orbit coupling. The plasma frequency is Drude's, unscreened. All electrons are taken to have one mean free path λ, which isn't calculated. Correlations that make electrons heavier are left out."], "structure": {"origin_choice": 2, "cell": {"a": 8.587, "c": 16.956}, "sites": [["Cs", "16f", 0.2616, 0, 0], ["Au", "4a", 0, 0.75, 0.125], ["Se", "4b", 0, 0.25, 0.375]], "relaxed_in": "r²SCAN", "starting_structure": "a calculated one from the Alexandria database"}, "values": {"plasma_frequency_eV": 1.17, "rms_fermi_velocity_1e5_m_per_s": 2.57, "resistivity_times_mean_free_path_1e-16_ohm_m2": 99.0, "lowest_plasma_frequency_eV": 0.72, "highest_plasma_frequency_eV": 1.34, "resistivity_times_mean_free_path_along_best_axis_1e-16_ohm_m2": 77.8, "resistivity_times_mean_free_path_along_worst_axis_1e-16_ohm_m2": 217}, "ground_state": {"method": "r²SCAN", "program": "dft", "energy_above_hull_meV_per_atom": 36, "magnetic_order": "none"}, "notes_on_the_results": {"notes": ["The plasma frequency is 1.34 eV in the ab plane and 0.72 along c, with a root mean square of 1.17. On their own k-mesh, these sums have 0.42 states per eV and atom at the Fermi level.", "The resistivity times λ is 77.8 × 10⁻¹⁶ Ω m² in the ab plane and 217 along c, with a harmonic mean of 99.0."]}, "run_times": {"this_property": ["r²SCAN single point with band energies, 9 runs (12 atoms, 75 k-points): from 15 s (bands at 20 k-points) to 1.7 min (bands at 625 k-points) on 16 vCPUs (Intel Xeon), summing to 7.6 min.", "BoltzTraP2, band interpolation and Boltzmann transport, 5 runs (12 atoms, 4 bands): from 2 s (20 irreducible k-points) to 4 s (625 irreducible k-points) on 4 vCPUs, summing to 12 s.", "Together these used 2.0 vCPU-hours."]}}